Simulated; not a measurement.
{"formula": "La3Cu2", "space_group": "P4/mbm", "property": "optical response and colour of a metal", "method": {"name": "r²SCAN", "program": "dft", "known_error": "In our tests on 21 metals, its reflectance near 633 nm missed the measured one by 4 percentage points in the median, but by 19 to 28 in copper, TiN and AuAl₂, and in an earlier test by 38 in VN."}, "notes": ["The spectrum is that of independent particles, without local fields or spin–orbit coupling. The free electrons' damping isn't calculated, but taken as 0.1 eV. The transitions between bands are smeared by 0.1 eV, and their lifetimes, which would smooth peaks and dips, are left out.", "A reflectance is a flat surface's at normal incidence, and the colour is that of its mirror reflection in daylight. They and ε are means over polarisations. The film is free-standing and has that mean ε, and the sunlight is AM1.5G. The sphere is far smaller than the wavelength, and a value for a range is a mean over photon energy.", "r²SCAN puts the filled d bands of Cu too high, so any transitions from them begin too low, in a true metal by some tenths of an eV. r²SCAN misplaces the f levels of La, so the transitions from or to them are unreliable.", "The lowest plasmon is taken as the first energy at which ε₁ rises through zero with an ε₂ under 2, or under 5 if that zero is sharp. The strongest peak of energy loss can lie far higher. Over 8 eV ε₁ often grazes zero, so the plasmon can be many eV wide, and another zero could have counted. Its energy hasn't been tested against measurement."], "caution": "The crystal's structure or ground state is in some doubt; see the notes after the results.", "structure": {"cell": {"a": 8.282, "c": 3.922}, "sites": [["La", "2a", 0, 0, 0], ["La", "4h", 0.163, 0.663, 0.5], ["Cu", "4g", 0.384, 0.884, 0]], "relaxed_in": "r²SCAN", "starting_structure": "a guess, made by putting other elements into a known structure and scaling its cell"}, "values": {"unscreened_plasma_energy_of_free_electrons_eV": 3.03, "least_unscreened_plasma_energy_over_polarisations_eV": 2.88, "polarisation_of_plasmon_and_onset": "along c", "lowest_plasmon_eV": 10.93, "interband_onset_eV": null, "reflectance_percent": {"450 nm": 55, "550 nm": 66, "633 nm": 69, "650 nm": 70}, "permittivity_at_633_nm": {"ε1": -12, "ε2": 14}, "interband_ε2": {"0.5 eV": 124, "0.75 eV": 84, "1 eV": 52, "1.25 eV": 35, "1.5 eV": 26, "2 eV": 14, "3 eV": 7.3, "5 eV": 5.5}, "plasmonic_quality_−ε1/ε2_at_633_nm": 0.84, "colour_CIELAB": {"L*": 85, "a*": -1, "b*": 9, "C*": 9}, "sunlight_absorbed_by_an_opaque_piece_percent": 31, "daylight_through_a_10_nm_film_percent": 32, "width_of_hyperbolic_range_eV": 0.0, "absorption_of_a_small_sphere_in_water_um2_per_um3": {"400 to 700 nm": 24, "700 to 1350 nm": 3.7}, "mean_interband_ε2_from_800_to_2500_nm": 59}, "ground_state": {"method": "r²SCAN", "program": "dft", "energy_above_hull_meV_per_atom": 59, "magnetic_order": "none"}, "notes_on_the_results": {"notes": ["The free electrons' plasma energy is 3.03 eV (2.9 across c and 3.3 along c). The plasmon is given for light polarised along c, where the crystal conducts best. With the transitions between bands, the lowest plasmon lies at 10.93 eV, where that polarisation's ε₁ rises through zero and ε₂, with the free electrons' part, is 0.47.", "Up to 8 eV, the mean ε₂ of the transitions between bands has a local peak of 8.5 at 3.7 eV. For light polarised along c, the ε₂ of the transitions between bands is already over 1 at 0.3 eV, the lowest energy that is looked at, so no onset is given. A clear window, in which it stays under 1 just above the plasmon, is looked for only where the plasmon lies under 5 eV.", "At 633 nm, depending on the polarisation, it reflects 68% across c and 71% along c, a contrast of 4 points by the unrounded values.", "The absorption of a small sphere of it in water has no strong, clear peak between 0.5 and 5 eV, but rises to 96 μm² per μm³ by 5 eV. The sphere's plasmon needs ε₁ near −3.5 and a small ε₂.", "The remaining notes are on the crystal's structure and ground state.", "Started from a learned potential's guess instead, DFT relaxes the crystal into another form, with space group P4/mbm and 26.73 Å³ per atom, which is 16 meV per atom lower.", "Another structure of this formula, one from Alexandria in space group I4/mmm, lies 17 meV per atom below the crystal."]}, "run_times": {"this_property": ["r²SCAN single point with independent-particle optics (10 atoms, 216 k-points, 220 bands, k·p interpolation between the k-points): 4.5 min on 4 vCPUs (Intel Xeon)."]}}